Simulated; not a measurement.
{"formula": "K2NiAs2", "space_group": "Cmcm", "property": "orbital make-up of the electronic states", "method": {"name": "r²SCAN+rVV10, with Löwdin's projections of the states", "program": "our DFT code", "known_error": "In our tests on 61 crystals, our DFT code and VASP agreed within 0.05 eV on a centre and 1 point on a share nine times in ten, but another choice of orbitals often changes a share by 10 to 60% of itself, and typically moves a centre by 0.1 eV, or by 0.3 for an early metal's d and 0.7 for a metal's p."}, "notes": ["Our DFT code projects the states on free atoms' orbitals, made orthogonal by Löwdin's method, and our own script averages over energy, so counts and shares are approximate.", "A shell's centre is the mean energy of the middle 80% of its filled states, over all its element's atoms, and its marks are the means around their 10% and 90% points. Its count includes its share of the bonds, so a formally empty shell has one too.", "Energies are from the valence-band top, and states are counted down to −12 eV, or −17 for K 3p, As 4s and As 4p. A shell may have gaps between its marks, so its centre is a mean and needn't be a level. Weight in a distant band can pull a mark far out, and the centre too.", "The shares of the highest filled and the lowest empty state are means over any states that are degenerate with them. Those within 0.3 eV can differ, since a flatter band nearby can outweigh that state.", "The rest of the states lies in shells that aren't named, such as most elements' outer s, or in no orbital, as between the atoms. Most metals' empty p shells aren't projected on, so their neighbours' counts and shares take in part of that weight."], "caution": "The crystal's structure or ground state is in some doubt; see the notes after the results.", "values": {"filled_shells": {"K 3p": {"electrons_per_atom": 6.0, "centre_eV": -15.33, "lower_mark_eV": -15.6, "upper_mark_eV": -15.1}, "Ni 3d": {"electrons_per_atom": 8.9, "centre_eV": -1.55, "lower_mark_eV": -3.3, "upper_mark_eV": -0.6}, "As 4s": {"electrons_per_atom": 1.7, "centre_eV": -11.04, "lower_mark_eV": -13.2, "upper_mark_eV": -7.7}, "As 4p": {"electrons_per_atom": 4.0, "centre_eV": -3.16, "lower_mark_eV": -5.8, "upper_mark_eV": -1.2}}, "shares_within_0.3_eV_of_the_valence_band_top_percent": {"Ni 3d": 82, "As 4p": 12, "the rest": 6}, "shares_within_0.3_eV_of_the_conduction_band_bottom_percent": {"As 4p": 68, "Ni 3d": 11, "As 4s": 4, "the rest": 17}, "shares_of_the_highest_filled_state_percent": {"Ni 3d": 87, "As 4p": 10, "the rest": 3}, "shares_of_the_lowest_empty_state_percent": {"As 4p": 51, "As 4s": 18, "Ni 3d": 1, "the rest": 31}}, "structure": {"cell": {"a": 6.54, "b": 13.788, "c": 5.689}, "sites": [["K", "4c", 0, 0.2073, 0.25], ["K", "4c", 0, 0.5914, 0.25], ["Ni", "4a", 0, 0, 0], ["As", "8g", 0.185, 0.8978, 0.25]], "relaxed_in": "r²SCAN+rVV10", "starting_structure": "a measured one from the Crystallography Open Database"}, "ground_state": {"method": "r²SCAN+rVV10", "program": "our DFT code", "energy_above_hull_meV_per_atom": 0, "magnetic_order": "none"}, "notes_on_the_results": {"notes": ["The highest energy at which K 3p holds most of the states is −15.05 eV, and the next band begins 1.65 eV above that.", "The remaining notes are on the crystal's structure and ground state.", "In r²SCAN+rVV10, a gap as narrow as this crystal's is often half the real one, or less."]}, "run_times": {"this_property": ["Our DFT code, r²SCAN+rVV10 single point with density of states (10 atoms, 5×5×5 k-mesh, 10×10×10 k-mesh for the density of states): 24 s on 16 vCPUs (AMD EPYC)."]}}